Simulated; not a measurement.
{"material": "bilayer TaFe₂Te₂", "family": "van der Waals bilayers", "design": {"layer": "TaFe2Te2"}, "joint": "bilayer TaFe₂Te₂", "method": "Two layers in vacuum, at 0 K, with their atoms and lattice relaxed in r²SCAN+rVV10 (PAW, 500 eV, and 700 eV for the lattice). They are also pressed up to 1.2 Å closer and relaxed again, and the lower minimum is kept. Stiffnesses are those between the layers' centres of mass, with each plane of atoms free to move as a whole, and that for shear is the mean of two directions. The parted layers keep the joint's lattice. Where a crystal has two unlike gaps that alternate, only one is calculated. What is given for one layer is the bottom one's, and the top one may differ. A gap under 0.05 eV is given as 0. None is given unless r²SCAN+rVV10's runs agree in each atom's moment and in the direct gap at the zone's centre, and HSE06 keeps the atoms' spins. The starting order of the spins was picked from collinear starts in one layer, in its own cell, by single points in r²SCAN+rVV10. It needn't be the lowest, or the real crystal's. Another order replaces parallel spins, and a larger cell the layer's own, only if it is over 10 meV lower for each magnetic atom. No other spin state of the atoms, noncollinear order, order between the layers, stacking or charge-density wave is sought. The band gaps weren't checked against measurements.", "check_against_measurements": {"summary": "Against the shear modes of few-layer graphene, hBN and 18 stacks of chalcogenides, measured by Raman scattering or pump and probe, the mean shear stiffness was 38% off in a change between two of them, and it met the check's bar only without Bi₂Te₃ (Zhao et al., 2014), which had been set aside beforehand. It was too low in every case, and by 26 to 62% in the tellurides, among them MnBi₂Te₄ (Bartram et al., 2022), the only magnet or ternary, and one crystal's softer direction was threefold off (Froehlicher et al., 2017). Against breathing modes the normal stiffness was too low in 17 of 20 crystals, and most of its error is from Bi₂Te₃ and MnBi₂Te₄, whose measurements others contradict. The gap was 0.15 Å wider on average than 26 bulk crystals' (Crystallography Open Database), or 0.08 Å without the four whose outermost atoms are pnictogens. The work of separation missed its bar, and at 0.19 J/m² off in a change did no better than predicting none.", "properties": {"shear stiffness": {"bar": "met", "least_change_taken_as_resolved": "40%"}, "normal stiffness": {"bar": "missed, with an error in a change of 76% on all 20 crystals, against a bar of 28%, and 104% for predicting no change", "least_change_taken_as_resolved": "80%"}, "gap between the layers": {"bar": "missed, with an error in a change of 0.33 Å, against a bar of 0.15, and 0.64 for predicting no change", "least_change_taken_as_resolved": "0.35 Å"}}, "failed": {"work of separation": "an error in a change of 0.19 J/m², against a bar of 0.10 and 0.19 for predicting no change"}}, "start": "The layers began as they lie in a library's structure of the crystal, which a learned potential had relaxed, or had left as listed if it hardly moved it. The library doesn't list that structure as measured. Their gap began at 3.88 Å. Once relaxed, they were pressed 1.2 Å closer and relaxed again, which led to the same energy, within 0.002 J/m².", "spins": "Each layer of the joint began with 2 of its 4 magnetic atoms reversed. In the relaxed bilayer the magnetic atoms' moments, by Hirshfeld's division, have sizes of 2.17 to 2.18 μB on Fe. The cell's net moment is 0.05 μB.", "k_mesh": [16, 8], "values": {"normal_stiffness_GPa_per_nm": 56.1, "breathing_mode_per_cm": 20.2, "breathing_mode_share_of_rigid_motion": 1.0, "shear_stiffness_GPa_per_nm": 14.1, "shear_modes_per_cm": [9.2, 10.9], "gap_between_outermost_nuclei_angstrom": 3.392, "nearest_atoms": "Te–Te", "nearest_distance_angstrom": 4.02, "work_of_separation_J_per_m2": 0.382, "rigid_pull_angstrom_and_J_per_m2": [[-0.361, 0.0535], [-0.181, 0.0115], [-0.001, 0.0], [0.179, 0.0082], [0.359, 0.0283], [0.539, 0.0546], [0.719, 0.0836], [0.899, 0.1127], [1.079, 0.1405]], "one_layer_as_it_lies_in_the_joint": {"method": "r²SCAN+rVV10 without spin–orbit coupling", "band_gap_eV": 0}, "bilayer": {"method": "r²SCAN+rVV10 without spin–orbit coupling", "band_gap_eV": 0}}, "structure_before_relaxing": {"lattice_angstrom": [[3.6452, 0.0, 0.0], [0.0, 6.6005, 0.0], [0.0, 0.0, 29.16]], "symbols": ["Fe", "Ta", "Fe", "Te", "Ta", "Te", "Fe", "Fe", "Te", "Te", "Fe", "Fe", "Te", "Ta", "Te", "Ta", "Fe", "Fe", "Te", "Te"], "positions_angstrom": [[0.911, 1.437, 11.084], [2.734, 2.681, 9.624], [0.911, 0.621, 8.89], [2.734, 2.68, 12.563], [2.734, 5.981, 10.348], [0.911, 5.979, 12.639], [0.911, 3.922, 11.083], [0.911, 4.737, 8.889], [0.911, 2.678, 7.333], [2.734, 5.98, 7.41], [2.734, 5.164, 18.076], [2.734, 2.679, 18.077], [0.911, 3.92, 16.597], [0.911, 3.92, 19.536], [2.734, 0.622, 16.521], [0.911, 0.62, 18.812], [2.734, 5.979, 20.27], [2.734, 1.863, 20.271], [2.734, 3.922, 21.827], [0.911, 0.62, 21.75]], "layer": [0, 0, 0, 0, 0, 0, 0, 0, 0, 0, 1, 1, 1, 1, 1, 1, 1, 1, 1, 1], "starting_moments_muB": [3.5, 0.0, 3.5, 0.0, 0.0, 0.0, -3.5, -3.5, 0.0, 0.0, 3.5, -3.5, 0.0, 0.0, 0.0, 0.0, 3.5, -3.5, 0.0, 0.0]}, "structure": {"lattice_angstrom": [[3.3963, 0.0, 0.0], [0.0, 6.8893, 0.0], [0.0, 0.0, 29.16]], "symbols": ["Fe", "Ta", "Fe", "Te", "Ta", "Te", "Fe", "Fe", "Te", "Te", "Fe", "Fe", "Te", "Ta", "Te", "Ta", "Fe", "Fe", "Te", "Te"], "positions_angstrom": [[0.849, 1.439, 11.311], [2.547, 2.775, 9.824], [0.849, 0.673, 9.08], [2.547, 2.786, 12.833], [2.547, 6.221, 10.554], [0.849, 6.22, 12.885], [0.849, 4.12, 11.301], [0.849, 4.883, 9.074], [0.849, 2.777, 7.492], [2.547, 6.225, 7.549], [2.547, 5.45, 17.85], [2.547, 2.769, 17.86], [0.849, 4.103, 16.328], [0.849, 4.114, 19.337], [2.547, 0.669, 16.276], [0.849, 0.668, 18.607], [2.547, 6.216, 20.081], [2.547, 2.006, 20.087], [2.547, 4.112, 21.669], [0.849, 0.664, 21.612]], "layer": [0, 0, 0, 0, 0, 0, 0, 0, 0, 0, 1, 1, 1, 1, 1, 1, 1, 1, 1, 1], "moments_muB": [2.18, 0.0, 2.17, 0.0, 0.0, 0.0, -2.18, -2.18, 0.0, 0.0, 2.18, -2.18, 0.0, 0.0, 0.0, 0.0, 2.17, -2.18, 0.0, 0.0]}, "run_times": ["r²SCAN+rVV10 relaxation of the lattice in the DFT code, 2 runs (20 atoms): 259 to 565 s each on 32 vCPUs (AMD EPYC, Intel Xeon).", "r²SCAN+rVV10 relaxation, 3 runs (10 to 20 atoms): 25 to 105 s each on 32 vCPUs (AMD EPYC, Intel Xeon).", "r²SCAN+rVV10 single points, 78 runs (20 atoms): 22 to 112 s each on 32 vCPUs (AMD EPYC, Intel Xeon).", "r²SCAN+rVV10 band edges (10 atoms): 54 s on 16 vCPUs (AMD EPYC).", "r²SCAN+rVV10 band edges (20 atoms): 130 s on 32 vCPUs (Intel Xeon)."]}